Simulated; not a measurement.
{"formula": "Ba3CaGe2", "space_group": "Ibam", "property": "Bader charges", "method": {"name": "r²SCAN, with Bader's analysis of the density", "program": "our DFT code", "known_error": "In our tests on over 100 crystals, our DFT code's and VASP's mean charges of an element differed by 0.01 e in the median, and by about 0.3 e at most, in perchlorates, where our DFT code's match a calculation with all the electrons."}, "notes": ["Sites are numbered by element in the order of the structure's list, and are given only where an element's atoms differ by 0.05 e or more.", "A Bader charge is not an oxidation state: in a salt it's usually smaller, and in an alloy it also counts how the atoms share the space.", "Our own script averages the atoms' charges, and gives any maximum of the density on a bond between two like atoms of a non-metal or metalloid to those atoms."], "caution": "The crystal's structure or ground state is in some doubt; see the notes after the results.", "structure": {"cell": {"a": 7.748, "b": 16.053, "c": 7.319}, "sites": [["Ba", "4a", 0, 0, 0.25], ["Ba", "8j", 0.2017, 0.3126, 0], ["Ca", "4b", 0.5, 0, 0.25], ["Ge", "8j", 0.2223, 0.6128, 0]], "relaxed_in": "r²SCAN", "starting_structure": "a calculated one from the Alexandria database"}, "values": {"mean_charges_e": {"Ba": 1.1, "Ca": 1.29, "Ge": -2.3}, "charges_of_unlike_sites_e": {"Ba1": 1.03, "Ba2": 1.14}, "mean_basin_volumes_Å3": {"Ba": 34.3, "Ca": 16.5, "Ge": 54.1}}, "ground_state": {"method": "r²SCAN", "program": "our DFT code", "energy_above_hull_meV_per_atom": 43, "magnetic_order": "none"}, "notes_on_the_results": {"notes": ["The remaining notes are on the crystal's structure and ground state.", "In r²SCAN, a gap as narrow as this crystal's is often half the real one, or less."]}, "run_times": {"this_property": ["Our DFT code, r²SCAN single point with Bader charges (12 atoms, 96 k-points): 22 s on 4 vCPUs (AMD EPYC)."]}}